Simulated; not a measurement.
{"formula": "KBiZn2Cl8", "space_group": "R-3", "property": "orbital make-up of the electronic states", "method": {"name": "r²SCAN+rVV10, with Löwdin's projections of the states", "program": "our DFT code", "known_error": "In our tests on 61 crystals, our DFT code and VASP agreed within 0.05 eV on a centre and 1 point on a share nine times in ten, but another choice of orbitals often changes a share by 10 to 60% of itself, and typically moves a centre by 0.1 eV, or by 0.3 for an early metal's d and 0.7 for a metal's p."}, "notes": ["Our DFT code projects the states on free atoms' orbitals, made orthogonal by Löwdin's method, and our own script averages over energy, so counts and shares are approximate.", "A shell's centre is the mean energy of the middle 80% of its filled states, over all its element's atoms, and its marks are the means around their 10% and 90% points. Its count includes its share of the bonds, so a formally empty shell has one too.", "In our tests against measurement (in arXiv:1505.05245 and arXiv:2007.11150), r²SCAN put the d states of Zn and Cd 1.6 to 3.2 eV too high.", "Energies are from the valence-band top, and states are counted down to −17 eV. A shell may have gaps between its marks, so its centre is a mean and needn't be a level. Weight in a distant band can pull a mark far out, and the centre too.", "The shares of the highest filled and the lowest empty state are means over any states that are degenerate with them. Those within 0.3 eV can differ, since a flatter band nearby can outweigh that state.", "The rest of the states lies in shells that aren't named, such as most elements' outer s, or in no orbital, as between the atoms. Most metals' empty p shells aren't projected on, so their neighbours' counts and shares take in part of that weight.", "These states are calculated without spin–orbit coupling, which would split Bi 6p.", "The remaining notes are on the crystal's structure and ground state.", "Without spin–orbit coupling, the gap in r²SCAN+rVV10 of a compound of Pb, Bi or Po can be far wider than the real one, as it is in PbTe and Bi₂Te₃.", "With spin–orbit coupling a gap in r²SCAN+rVV10 is usually too narrow, so it needn't be nearer the real one than the gap without."], "values": {"filled_shells": {"K 3p": {"electrons_per_atom": 6.0, "centre_eV": -12.0, "lower_mark_eV": -12.0, "upper_mark_eV": -12.0}, "Bi 6s": {"electrons_per_atom": 2.0, "centre_eV": -9.27, "lower_mark_eV": -13.1, "upper_mark_eV": -1.7}, "Bi 6p": {"electrons_per_atom": 1.8, "centre_eV": null, "lower_mark_eV": null, "upper_mark_eV": -2.4}, "Zn 3d": {"electrons_per_atom": 10.0, "centre_eV": -5.34, "lower_mark_eV": -5.5, "upper_mark_eV": -4.0}, "Cl 3p": {"electrons_per_atom": 5.6, "centre_eV": -1.87, "lower_mark_eV": -4.3, "upper_mark_eV": -0.5}}, "shares_within_0.3_eV_of_the_valence_band_top_percent": {"Cl 3p": 96, "Zn 3d": 2, "Bi 6s": 1, "the rest": 1}, "shares_within_0.3_eV_of_the_conduction_band_bottom_percent": {"Bi 6p": 60, "Cl 3p": 22, "the rest": 19}, "shares_of_the_highest_filled_state_percent": {"Cl 3p": 97, "Zn 3d": 2, "the rest": 1}, "shares_of_the_lowest_empty_state_percent": {"Bi 6p": 56, "Cl 3p": 18, "the rest": 26}}, "structure": {"cell": {"a": 6.341, "c": 27.224}, "sites": [["K", "3a", 0, 0, 0], ["Bi", "3b", 0, 0, 0.5], ["Zn", "6c", 0, 0, 0.2548], ["Cl", "6c", 0, 0, 0.3349], ["Cl", "18f", 0.0091, 0.3177, 0.8911]], "relaxed_in": "r²SCAN+rVV10", "starting_structure": "a calculated one from the Alexandria database"}, "ground_state": {"method": "r²SCAN+rVV10", "program": "our DFT code", "energy_above_hull_meV_per_atom": 44, "magnetic_order": "none"}, "notes_on_the_results": {"notes": ["Part of Bi 6p lies far down, among the s bands, which pull its lower mark down to −14.6 eV, and can pull its centre too, which comes out at −5.16 eV, so neither is given as a value.", "The highest energy at which K 3p holds most of the states is −11.96 eV, and the next band begins 2.05 eV above that."]}, "run_times": {"this_property": ["Our DFT code, r²SCAN+rVV10 single point with density of states (12 atoms, 5×5×5 k-mesh, 11×11×11 k-mesh for the density of states): 55 s on 16 vCPUs (Intel Xeon)."]}}